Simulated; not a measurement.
{"formula": "Ba2NiRuSi2", "space_group": "P-4m2", "property": "orbital make-up of the electronic states", "method": {"name": "r²SCAN+rVV10, with Löwdin's projections of the states", "program": "our DFT code", "known_error": "In our tests on 61 crystals, our DFT code and VASP agreed within 0.05 eV on a centre and 1 point on a share nine times in ten, but another choice of orbitals often changes a share by 10 to 60% of itself, and typically moves a centre by 0.1 eV, or by 0.3 for an early metal's d and 0.7 for a metal's p."}, "notes": ["Our DFT code projects the states on free atoms' orbitals, made orthogonal by Löwdin's method, and our own script averages over energy, so counts and shares are approximate."], "caution": "The crystal's structure or ground state is in some doubt; see the notes after the results.", "structure": {"cell": {"a": 4.008, "c": 9.965}, "sites": [["Ba", "2g", 0, 0.5, 0.2945], ["Ni", "1a", 0, 0, 0], ["Ru", "1b", 0.5, 0.5, 0], ["Si", "2g", 0, 0.5, 0.8808]], "relaxed_in": "r²SCAN+rVV10", "starting_structure": "a calculated one from the Open Quantum Materials Database"}, "values": {"filled_shells": null, "shares_at_the_fermi_level_percent": null}, "ground_state": {"method": "r²SCAN+rVV10", "program": "our DFT code", "energy_above_hull_meV_per_atom": 0, "magnetic_order": "ferromagnetic", "kind_of_order_is_decided_in_this_method": false}, "notes_on_the_results": {"notes": ["A run for this analysis departs from the ground state's: a moment differs by 0.70 μB. So one of the two isn't converged, or they are in different states. For that reason its figures, which follow, don't count as the crystal's values. Filled states per atom, of the shells that this analysis covers, with their centre, and in brackets their mean energies around the 10% and the 90% mark: Ba 5p, 6.0 electrons at −13.89 eV (−14.26 to −13.51); Ni 3d, 8.9 electrons at −2.26 eV (−3.68 to −1.24); Ru 4d, 7.6 electrons at −2.64 eV (−5.11 to −0.84); Si 3p, 3.2 electrons at −2.81 eV (−5.36 to −0.62). Energies are from the Fermi level, and states are counted down to −12 eV, or −17 for Ba 5p and Si 3p. A shell may have gaps between its marks, and a little weight in a distant band can pull either one far out.", "A run for this analysis departs from the ground state's: a moment differs by 0.70 μB. So one of the two isn't converged, or they are in different states. For that reason its figures, which follow, don't count as the crystal's values. States at the Fermi level, per eV and per atom of each element: Ba 5d 0.649, Ni 3d 0.149, Ru 4d 0.374 and Si 3p 0.176. So the states there are 48% Ba 5d, 6% Ni 3d, 14% Ru 4d, 13% Si 3p and 19% in other orbitals. The d shell of Ba is wide enough to take in part of its neighbours' states, so its share can be too high. All the states, of both spins, per eV and atom: 0.449 at the Fermi level. Below it they average 0.834 over 0.3 eV and 0.779 over 1.5 eV, and above it 0.410 and 0.614. Averaged over about 0.1 eV, the curve that gives those means has 0.724 at its own Fermi level, so the figures at the Fermi level depend much on how the states are smeared and sampled. Within 1.5 eV of the Fermi level, and averaged over about 0.1 eV, that density is highest (1.26) at −1.45 eV. It is lowest (0.31) at +0.25 eV.", "The remaining notes are on the crystal's structure and ground state.", "The magnetic order is undecided, since a rougher run with opposed spins, which are slight within the atomic spheres, ended near or below parallel spins and wasn't followed up. DFT often gives a metal weak moments that the real one lacks, so this one's may not be real."]}, "run_times": {"this_property": ["Our DFT code, r²SCAN+rVV10 single point with density of states, 8 runs (6 atoms, 1,792-point k-mesh for the density of states, spin-polarised): from 32 s to 1.7 min (both of those: 324 k-points) on 16 vCPUs (AMD EPYC), summing to 8.9 min.", "Of these, the runs added for the analysis of the shells (methods run: r²SCAN+rVV10) used 69 vCPU-minutes.", "Of these, the runs added for the analysis of the Fermi level (methods run: r²SCAN+rVV10) used 73 vCPU-minutes.", "A calculation may also rest on runs that weren't added for it."]}}